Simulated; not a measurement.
{"formula": "K4SrU3O12", "space_group": "Im-3m", "property": "band gap", "method": {"name": "HSE06, without phonons or spin–orbit coupling, but for the values that name the coupling", "program": "dft", "known_error": "In our three tests on gaps that end in an empty f level, HSE06 without spin–orbit coupling lay 0 to 1.1 eV above the measured optical gap."}, "notes": ["Whether the gap is direct is left open, since the calculated cell is nearly 4 copies of a smaller one, whose bands it folds together.", "The change that spin–orbit coupling makes to the gap is from HSE06 made self-consistent with it."], "values": {"band_gap_eV": 4.0, "gap_type": null, "least_direct_gap_eV": null, "band_gap_with_spin_orbit_eV": 3.23}, "structure": {"cell": {"a": 8.702}, "sites": [["K", "8c", 0.25, 0.25, 0.25], ["Sr", "2a", 0, 0, 0], ["U", "6b", 0, 0.5, 0.5], ["O", "12d", 0.25, 0, 0.5], ["O", "12e", 0.2785, 0, 0]], "relaxed_in": "r²SCAN", "starting_structure": "a measured one from the Crystallography Open Database"}, "ground_state": {"method": "r²SCAN", "program": "dft", "energy_above_hull_meV_per_atom": 0, "band_gap_eV": 2.34, "band_gap_with_spin_orbit_eV": 1.75, "magnetic_order": "none"}, "run_times": {"this_property": ["HSE06 single point with band energies, 2 runs (20 atoms, 3×3×3 k-mesh): 39 s (bands at 1 k-point) and 60 s (bands at 3 k-points) on 16 vCPUs (AMD EPYC).", "HSE06+SOC single point with band energies (20 atoms, 3×3×3 k-mesh, bands at 1 k-point): 2.5 min on 32 vCPUs (AMD EPYC).", "Together these used 1.8 vCPU-hours."]}}